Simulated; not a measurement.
{"material": "amorphous SiO₂/largely crystalline HfO₂ with an oxide layer of 75% Al and 25% La", "family": "dipole layers between amorphous silica and largely crystalline hafnia", "design": {"dopant": "Al", "codopant": "La", "share": 25}, "added_cations_1e14_per_cm2": {"Al": 5.44, "La": 1.81}, "method": "Learned potentials made this structure. NEP89 quenched the two films, and PET-MAD relaxed them, and then, with every mass set to 25 u, melted the middle of the stack at 5000 K, held it at 3200 K for 4.5 ps, cooled it to 1400 K in 9 ps and then to 100 K, and relaxed it. r²SCAN at 500 eV (PAW, Γ point, dipole correction) then relaxed it for up to 12 steps, towards 0.12 eV/Å. Atoms tagged 0 stayed where the potentials put them, and those tagged 2 moved as one body. The undoped stacks' and crystalline oxides' values were calculated beforehand in the DFT code, with the same PAW files. A threshold shift is the vacuum step of a blank, which is the same stack with a layer of HfO₂, less this stack's.", "check_against_measurements": "This method missed its check: for six elements, differences between mean shifts were 0.32 V off, where 0.25 was allowed and predicting no change gives 0.44. That supports a large change's direction, and not its size. The other quantities are unchecked. Measured with Al alone, in other stacks: +40 mV for each 10¹⁴/cm² (Suarez-Segovia et al., IEEE Electron Device Letters), and +0.12 V for 0.56 nm of its oxide (Zheng et al., IEEE Transactions on Electron Devices, 2022).", "limits": "There is no silicon channel, gate metal or fixed charge, and the layer was put at the interface by hand. The potentials have no explicit long-range electrostatics. PET-MAD's energies favour large dipoles more than r²SCAN's do, so it probably exaggerates differences between layers. The slab's free faces can set its gap. The melt's height is fixed by an assumed volume for each oxide, which the added thickness mostly repeats.", "note": "This is one small glass. Its step scatters from glass to glass by 0.6 to 1.2 V, depending on the layer, so only the mean of many is a prediction. A state's shares are as the DFT code divides it among the atoms, and another division would give other shares.", "zero_of_the_shifts": "The blank only adds HfO₂ to HfO₂, which should shift nothing, yet its vacuum step lies 0.26 ± 0.05 V from that of the stack with no layer, for an unknown cause. So the zero of these shifts is unsure by about that much, and those from the blank were mostly more negative than the measured ones. This layer's mean shift is negative from the blank and positive from the stack with no layer, so the calculation doesn't show which way it moves a threshold.", "threshold_shift_of_all_cells_V": {"mean": -0.22, "standard_error": 0.081, "cells": 126, "mean_from_the_stack_with_no_layer": 0.052}, "r2SCAN": {"vacuum_step_hafnia_less_silica_eV": -0.345, "slab_gap_eV": 4.318, "highest_filled_state_shares": {"O": 0.96, "Si": 0.0, "Hf": 0.04, "Al": 0.0, "La": 0.0}, "lowest_empty_state_shares": {"O": 0.49, "Si": 0.08, "Hf": 0.12, "Al": 0.02, "La": 0.29}, "threshold_shift_V": -1.495, "largest_force_left_eV_per_angstrom": 0.064, "dopants": {"Al": {"effective_coordination_number": 4.11, "oxygen_bond_angstrom": 1.794, "share_of_its_oxygens_on_Si": 0.29, "share_of_its_oxygens_on_Hf": 0.67}, "La": {"effective_coordination_number": 5.93, "oxygen_bond_angstrom": 2.447, "share_of_its_oxygens_on_Si": 0.92, "share_of_its_oxygens_on_Hf": 0.33}}, "Si_O_Si_bridges": 42, "oxygens_on_one_Si": 12, "O_O_bonds": 0}, "structure_from_the_learned_potentials": {"cell_angstrom": [10.5, 10.5, 29.0], "elements": "O Si O Si O O Si Si O Si O Si O O O O Si O O O O Si Si O O O Si O O O O O Si O O O O Si O O O O Si O O Si Si Si O O O Si O O Si O O O O O O Si Si O O O O O Si Si Si Si O Hf O O Hf O O O Hf Hf O O O Hf O Hf O Hf O O Hf O O O O Hf O O O O O Hf Hf O O Hf Hf O O Hf Hf O Hf O O Hf O O O O O O O O Hf O Hf O Hf O O O O O O Hf O O O Hf Hf Hf Al La Al O La O O Al O Al O O O O Al Al O O O O", "tags": "00111000011111000101011110011001010101110110101111110011011000000000001111222222211212111121222212111111212122222222212111122221112212121111211111111111111111111111", "positions_angstrom": [[10.264, 2.8, 5.489], [2.263, 7.018, 7.034], [6.232, 6.92, 12.071], [8.385, 1.363, 13.934], [3.694, 7.326, 11.236], [3.798, 2.827, 8.278], [10.419, 5.594, 7.529], [8.931, 3.667, 5.998], [3.517, 6.931, 6.03], [4.762, 7.412, 12.53], [5.856, 2.02, 9.767], [4.228, 2.282, 9.716], [7.882, 4.965, 12.357], [6.133, 10.152, 11.054], [2.628, 7.058, 8.614], [5.298, 7.05, 7.854], [6.586, 6.3, 8.446], [9.63, 7.842, 17.851], [7.691, 7.498, 8.512], [8.724, 6.623, 10.705], [1.378, 5.684, 6.85], [0.633, 1.132, 12.264], [5.818, 10.303, 12.669], [9.246, 2.697, 10.054], [0.458, 0.362, 10.889], [4.754, 1.205, 6.337], [3.985, 2.627, 6.674], [9.693, 1.322, 12.925], [1.814, 0.427, 13.13], [5.816, 10.239, 8.308], [1.142, 0.468, 6.119], [0.113, 4.654, 13.631], [9.658, 3.0, 8.559], [4.541, 0.734, 13.03], [2.437, 2.69, 6.126], [2.764, 4.816, 12.692], [10.167, 6.987, 8.306], [0.436, 4.853, 15.213], [3.613, 3.167, 10.887], [7.167, 0.398, 13.344], [7.506, 3.908, 5.212], [1.555, 8.514, 10.656], [5.536, 0.392, 9.766], [3.308, 9.922, 7.429], [1.232, 2.632, 11.833], [5.055, 7.336, 6.267], [0.539, 9.574, 9.978], [9.052, 7.534, 9.357], [6.499, 5.598, 9.913], [8.9, 0.753, 15.326], [9.532, 8.96, 9.883], [2.677, 3.34, 12.171], [1.452, 8.335, 6.525], [1.031, 9.946, 8.526], [2.362, 7.133, 10.228], [3.898, 0.675, 9.912], [5.306, 8.948, 6.043], [1.371, 5.987, 10.762], [0.253, 3.681, 16.299], [5.923, 6.235, 5.402], [10.247, 4.506, 8.711], [1.723, 9.815, 7.104], [6.281, 4.722, 5.973], [6.855, 5.044, 7.462], [4.933, 3.802, 6.045], [8.547, 2.899, 7.381], [9.44, 5.187, 6.308], [0.447, 2.175, 7.974], [0.943, 2.064, 6.404], [4.836, 10.209, 7.002], [3.174, 0.98, 13.866], [7.263, 6.003, 11.294], [4.268, 3.193, 16.163], [0.624, 9.103, 18.516], [0.618, 6.463, 23.725], [0.612, 8.905, 23.787], [9.367, 2.517, 23.364], [2.363, 6.512, 21.766], [4.113, 6.462, 23.723], [2.364, 1.265, 21.782], [2.363, 7.758, 23.355], [3.99, 4.458, 14.5], [0.617, 5.314, 20.108], [9.364, 9.237, 21.973], [2.688, 5.485, 17.882], [5.866, 2.517, 23.364], [2.173, 10.469, 18.195], [5.867, 1.03, 19.226], [7.92, 7.953, 19.804], [2.371, 6.462, 19.638], [5.861, 6.516, 21.766], [9.287, 5.279, 17.964], [0.616, 5.099, 22.248], [2.364, 3.983, 21.967], [7.615, 8.905, 23.788], [0.615, 3.661, 23.783], [5.939, 8.978, 18.876], [9.364, 7.761, 23.357], [0.502, 2.638, 19.233], [4.006, 7.76, 19.777], [3.073, 2.576, 18.275], [7.981, 2.886, 14.158], [5.681, 2.899, 18.879], [9.414, 6.472, 19.665], [4.114, 10.351, 22.264], [1.966, 8.06, 15.024], [9.367, 6.513, 21.77], [3.985, 9.197, 18.268], [7.616, 10.353, 22.267], [5.866, 3.987, 21.969], [7.616, 1.219, 23.741], [2.365, 2.514, 23.365], [0.614, 10.351, 22.265], [9.368, 3.983, 21.965], [7.618, 5.099, 22.246], [0.618, 1.218, 23.741], [4.112, 8.903, 23.785], [9.462, 1.324, 19.69], [4.116, 1.217, 23.74], [4.619, 8.001, 16.718], [4.024, 5.141, 20.068], [3.122, 0.733, 15.417], [9.565, 10.479, 18.025], [5.866, 9.241, 21.977], [7.618, 3.662, 23.779], [5.865, 1.269, 21.782], [5.864, 7.759, 23.355], [7.69, 0.351, 20.068], [7.831, 9.095, 18.14], [7.392, 5.58, 15.51], [4.114, 5.099, 22.248], [2.363, 9.238, 21.974], [7.628, 5.515, 20.211], [9.365, 1.264, 21.784], [0.545, 0.104, 20.128], [7.613, 6.464, 23.719], [4.59, 5.604, 16.069], [4.43, 4.322, 18.074], [2.21, 7.962, 17.914], [2.047, 5.308, 15.191], [4.114, 3.66, 23.781], [2.248, 1.404, 19.609], [2.922, 6.926, 16.285], [6.049, 6.99, 19.796], [10.141, 3.707, 17.941], [10.055, 4.399, 11.378], [6.0, 6.622, 16.48], [5.87, 5.886, 18.141], [1.586, 6.901, 13.271], [5.637, 4.279, 13.626], [3.098, 2.62, 13.599], [8.568, 1.149, 16.934], [0.653, 7.842, 19.983], [7.288, 4.471, 14.058], [4.039, 6.673, 13.761], [5.2, 8.873, 13.098], [8.829, 2.483, 18.033], [4.056, 0.276, 20.073], [3.678, 1.665, 16.789], [8.772, 6.394, 16.571], [7.12, 0.429, 17.535], [10.169, 6.251, 15.543], [4.686, 0.5, 17.604], [7.431, 7.682, 16.751]]}, "structure_after_r2SCAN": {"cell_angstrom": [10.5, 10.5, 29.0], "elements": "O Si O Si O O Si Si O Si O Si O O O O Si O O O O Si Si O O O Si O O O O O Si O O O O Si O O O O Si O O Si Si Si O O O Si O O Si O O O O O O Si Si O O O O O Si Si Si Si O Hf O O Hf O O O Hf Hf O O O Hf O Hf O Hf O O Hf O O O O Hf O O O O O Hf Hf O O Hf Hf O O Hf Hf O Hf O O Hf O O O O O O O O Hf O Hf O Hf O O O O O O Hf O O O Hf Hf Hf Al La Al O La O O Al O Al O O O O Al Al O O O O", "tags": "00111000011111000101011110011001010101110110101111110011011000000000001111222222211212111121222212111111212122222222212111122221112212121111211111111111111111111111", "positions_angstrom": [[10.264, 2.8, 5.489], [2.263, 7.018, 7.034], [6.253, 6.978, 12.037], [8.49, 1.442, 13.88], [3.719, 7.389, 11.201], [3.798, 2.827, 8.278], [10.419, 5.594, 7.529], [8.931, 3.667, 5.998], [3.517, 6.931, 6.03], [4.788, 7.497, 12.498], [5.934, 2.062, 9.685], [4.312, 2.344, 9.707], [7.932, 5.018, 12.356], [6.228, 10.22, 11.025], [2.628, 7.058, 8.614], [5.298, 7.05, 7.854], [6.586, 6.3, 8.446], [9.752, 7.965, 17.689], [7.691, 7.498, 8.512], [8.732, 6.642, 10.694], [1.378, 5.684, 6.85], [0.73, 1.239, 12.192], [5.912, 10.384, 12.638], [9.247, 2.686, 10.047], [0.46, 0.375, 10.89], [4.754, 1.205, 6.337], [3.985, 2.627, 6.674], [9.806, 1.52, 12.869], [1.916, 0.535, 13.048], [5.816, 10.239, 8.308], [1.142, 0.468, 6.119], [0.236, 4.617, 13.561], [9.658, 3.0, 8.559], [4.656, 0.842, 13.007], [2.437, 2.69, 6.126], [2.843, 4.933, 12.615], [10.167, 6.987, 8.306], [0.538, 4.898, 15.13], [3.771, 3.3, 10.851], [7.291, 0.451, 13.282], [7.506, 3.908, 5.212], [1.552, 8.526, 10.657], [5.596, 0.442, 9.751], [3.308, 9.922, 7.429], [1.363, 2.697, 11.672], [5.055, 7.336, 6.267], [0.538, 9.589, 9.98], [9.055, 7.546, 9.35], [6.51, 5.602, 9.913], [9.05, 0.802, 15.239], [9.533, 8.974, 9.876], [2.765, 3.461, 12.087], [1.452, 8.335, 6.525], [1.031, 9.946, 8.526], [2.374, 7.151, 10.226], [3.969, 0.746, 9.958], [5.306, 8.948, 6.043], [1.375, 6.011, 10.747], [0.373, 3.751, 16.232], [5.923, 6.235, 5.402], [10.247, 4.506, 8.711], [1.723, 9.815, 7.104], [6.281, 4.722, 5.973], [6.855, 5.044, 7.462], [4.933, 3.802, 6.045], [8.547, 2.899, 7.381], [9.44, 5.187, 6.308], [0.447, 2.175, 7.974], [0.943, 2.064, 6.404], [4.836, 10.209, 7.002], [3.263, 1.098, 13.803], [7.274, 6.027, 11.29], [4.361, 3.305, 16.059], [0.742, 9.242, 18.372], [0.743, 6.624, 23.602], [0.738, 9.066, 23.664], [9.492, 2.678, 23.241], [2.488, 6.674, 21.643], [4.238, 6.623, 23.6], [2.49, 1.426, 21.659], [2.488, 7.92, 23.232], [4.059, 4.561, 14.429], [0.739, 5.464, 19.975], [9.489, 9.398, 21.85], [2.805, 5.625, 17.76], [5.991, 2.678, 23.241], [2.305, 10.602, 18.087], [5.996, 1.174, 19.103], [8.056, 8.117, 19.653], [2.492, 6.613, 19.513], [5.986, 6.678, 21.643], [9.41, 5.409, 17.844], [0.742, 5.261, 22.125], [2.489, 4.144, 21.844], [7.74, 9.066, 23.666], [0.74, 3.823, 23.66], [6.066, 9.121, 18.731], [9.489, 7.922, 23.234], [0.623, 2.772, 19.138], [4.133, 7.909, 19.648], [3.186, 2.716, 18.183], [8.015, 2.934, 14.165], [5.801, 3.04, 18.749], [9.531, 6.622, 19.538], [4.24, 10.513, 22.142], [1.992, 8.164, 14.946], [9.492, 6.674, 21.647], [4.11, 9.332, 18.135], [7.741, 10.514, 22.144], [5.991, 4.149, 21.846], [7.741, 1.381, 23.618], [2.49, 2.676, 23.242], [0.74, 10.513, 22.142], [9.493, 4.144, 21.842], [7.743, 5.26, 22.123], [0.743, 1.379, 23.618], [4.238, 9.064, 23.662], [9.582, 1.458, 19.582], [4.241, 1.378, 23.617], [4.74, 8.125, 16.578], [4.135, 5.282, 19.943], [3.172, 0.87, 15.352], [9.683, 10.617, 17.91], [5.991, 9.402, 21.854], [7.743, 3.823, 23.656], [5.99, 1.43, 21.659], [5.989, 7.92, 23.232], [7.809, 0.5, 19.949], [7.946, 9.229, 17.973], [7.474, 5.659, 15.439], [4.239, 5.26, 22.125], [2.489, 9.399, 21.851], [7.759, 5.674, 20.081], [9.491, 1.425, 21.661], [0.668, 0.244, 20.005], [7.738, 6.626, 23.596], [4.709, 5.706, 15.978], [4.553, 4.463, 17.974], [2.337, 8.102, 17.781], [2.126, 5.413, 15.114], [4.239, 3.821, 23.658], [2.374, 1.528, 19.506], [3.043, 7.052, 16.166], [6.179, 7.158, 19.679], [10.264, 3.836, 17.872], [10.062, 4.396, 11.366], [6.11, 6.741, 16.37], [5.986, 6.045, 18.038], [1.548, 6.988, 13.233], [5.699, 4.368, 13.541], [3.172, 2.728, 13.508], [8.697, 1.292, 16.827], [0.772, 7.996, 19.842], [7.334, 4.523, 14.039], [4.067, 6.789, 13.746], [5.256, 8.96, 13.04], [8.943, 2.623, 17.932], [4.184, 0.421, 19.951], [3.77, 1.797, 16.709], [8.884, 6.512, 16.456], [7.242, 0.573, 17.406], [10.235, 6.301, 15.368], [4.81, 0.637, 17.481], [7.545, 7.802, 16.594]]}, "run_times": ["melt and quench of 2 cells with the learned potential PET-MAD, 64 runs (164 atoms): 3,128 to 5,920 s each on 4 vCPUs (AMD EPYC).", "r²SCAN relaxation, 128 runs (164 atoms): 128 to 1,549 s each on 16 vCPUs (AMD EPYC, Intel Xeon).", "HSE06 single point, 4 runs (164 atoms): 584 to 747 s each on 16 vCPUs (Intel Xeon)."]}